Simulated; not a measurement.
{"formula": "Tl5LaS4", "space_group": "C2/m", "property": "spin–orbit splittings at the band edges", "method": {"name": "r²SCAN with spin–orbit coupling", "program": "dft", "known_error": "In our tests on 11 semiconductors with no atom heavier than tellurium, r²SCAN's split-off energies were typically 5% under the measured ones (in Carrier and Wei, arXiv:cond-mat/0403409), while its gaps are usually too narrow, and its spin splittings have had only one test against measurement (Sakano et al., arXiv:1205.3005)."}, "notes": ["The bands, and so the gap, were made self-consistent with spin–orbit coupling, with no atom moved.", "The crystal has an inversion, which with time reversal keeps every level twofold, so no band's spins are split.", "Coordinates of k are in the reciprocal axes of the conventional cell.", "The remaining notes are on the crystal's structure and ground state.", "Without spin–orbit coupling, a narrow gap in r²SCAN+rVV10 of a compound of Sb, Te, Hg or Tl can be too wide as well as too narrow.", "With spin–orbit coupling a gap in r²SCAN+rVV10 is usually too narrow, so it needn't be nearer the real one than the gap without."], "structure": {"cell": {"a": 18.233, "b": 4.233, "c": 8.297, "beta": 113.67}, "sites": [["Tl", "2a", 0, 0, 0], ["Tl", "4i", 0.2984, 0, 0.1903], ["Tl", "4i", 0.3466, 0, 0.71], ["La", "2c", 0, 0, 0.5], ["S", "4i", 0.1639, 0, 0.5377], ["S", "4i", 0.4603, 0, 0.2416]], "relaxed_in": "r²SCAN+rVV10", "starting_structure": "a calculated one from the Alexandria database"}, "values": {"r²SCAN_gap_without_the_coupling_eV": 0.81, "r²SCAN_gap_with_the_coupling_eV": 0.69, "valence_top_at": "zone-boundary point k = (1, 0, −0.5)", "conduction_bottom_at": "near k = (0.72, 0.42, −0.2)", "valence_spin_splitting_meV": 0, "valence_spin_splitting_coefficient_α_eV_Å": 0, "conduction_spin_splitting_meV": 0, "conduction_spin_splitting_coefficient_α_eV_Å": 0}, "ground_state": {"method": "r²SCAN+rVV10", "program": "dft", "energy_above_hull_meV_per_atom": 17, "magnetic_order": "none"}, "notes_on_the_results": {"notes": ["Without the coupling, neither edge is a threefold level that lies clear of the other bands, so no split-off energy is given."]}, "run_times": {"this_property": ["r²SCAN single point, 2 runs (10 atoms): 6 s (36 k-points) and 18 s (135 k-points) on 4 vCPUs (Intel Xeon).", "r²SCAN single point with band energies, 2 runs (10 atoms, 80 k-points): 6 s (bands at 158 k-points) and 9 s (bands at 52 k-points) on 16 vCPUs.", "r²SCAN single point with band energies (10 atoms, 80 k-points, bands at 26 k-points): 18 s on 4 vCPUs (Intel Xeon).", "r²SCAN+SOC single point with band energies (10 atoms, 60 k-points, with a search for the band edges over many further k-points): 14 s on 16 vCPUs (Intel Xeon).", "Together these used 11 vCPU-minutes."]}}